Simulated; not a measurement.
{"formula": "Mn3Co4Al", "space_group": "I4/mmm", "property": "magnetic ground state among collinear orders", "method": {"name": "r²SCAN", "program": "dft", "known_error": "On metals of V to Ni other than oxides and halides in our tests, it told rightly whether a magnet has a net moment or is an antiferromagnet in 82 of 96, made strong magnets' net moments 14% too large on average, and gave moments to 13 of 22 that have no magnetic order. Its competing phases and elements may have used one too. Put on one zero, their energies agreed within 0.13 meV per atom in nine of ten, but about one magnetic run in fifty ended in another state."}, "notes": ["The moments are spins alone, and a site's is that within a sphere whose radius is about 0.4 of its atom's shortest bond.", "A label such as Mn1 counts that element's sites, in the structure's order.", "The polarisation is averaged over about 0.1 eV.", "Moments that are too large can reverse the polarisation's sign, as they do in iron.", "r²SCAN puts the magnetic metals Cr, Fe and Co too low in energy beside many of their compounds, so one that has been made can seem unstable, most of all where that element is among its competing phases.", "In our tests r²SCAN made most magnetic metals' net moments too large, a few by over half. A weak moment can be several times too large, and even a large one may not be real.", "r²SCAN's large moments on Mn made several metals' volumes over 5% too large in our tests."], "caution": "Some of these results are doubtful; see the notes after them.", "values": {"magnetic_order": "ferromagnetic", "kind_of_order_is_decided_in_this_method": true, "net_moment_μB_per_formula_unit": 12.02, "magnetisation_T": 1.54, "site_moments_μB": {"Mn1": 3.01, "Mn2": 2.85, "Co": 1.02, "Al": -0.12}, "spin_polarisation_at_fermi_level_percent": 89, "list_of_orders": [{"order": "parallel spins", "energy_meV_per_magnetic_atom": 0}, {"order": "spins opposed in half of the Co–Mn2 pairs at 2.44 Å, none of the Co–Mn1 pairs at 2.47 Å and none of the Co–Co pairs at 2.78 Å", "energy_meV_per_magnetic_atom": 114}, {"order": "spins opposed in half of the Co–Mn2 pairs at 2.44 Å, none of the Co–Mn1 pairs at 2.47 Å and all of the Co–Co pairs at 2.78 Å", "energy_meV_per_magnetic_atom": 117}, {"order": "spins opposed in all of the Co–Mn2 pairs at 2.44 Å, none of the Co–Mn1 pairs at 2.47 Å and none of the Co–Co pairs at 2.78 Å", "energy_meV_per_magnetic_atom": 281}]}, "structure": {"cell": {"a": 4, "c": 11.385}, "sites": [["Mn", "2a", 0, 0, 0], ["Mn", "4e", 0, 0, 0.2507], ["Co", "8g", 0, 0.5, 0.1279], ["Al", "2b", 0, 0, 0.5]], "relaxed_in": "r²SCAN", "starting_structure": "a calculated one from the Alexandria database"}, "ground_state": {"method": "r²SCAN", "program": "dft", "energy_above_hull_meV_per_atom": 45}, "notes_on_the_results": {"notes": ["By their coarse meshes of k-points, the list's energies can be several meV off.", "This is the lowest state found from 17 collinear starts. The list's distances and energies, per Mn or Co atom, are from rougher runs with fewer k-points, on the structure relaxed from parallel spins. With the two compared states relaxed and with the full k-points, the best other state lies 95 meV per Mn or Co atom higher. The list leaves out further states, from +123 up.", "The minority spin has a gap of 1.11 eV, with the Fermi level within 0.05 eV of its lower edge."]}}